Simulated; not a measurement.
{"formula": "ZrIrSn", "space_group": "F-43m", "property": "Bader charges", "method": {"name": "r²SCAN, with Bader's analysis of the density", "program": "our DFT code", "known_error": "In our tests on over 100 crystals, our DFT code's and VASP's mean charges of an element differed by 0.01 e in the median, and by about 0.3 e at most, in perchlorates, where our DFT code's match a calculation with all the electrons."}, "notes": ["A Bader charge is not an oxidation state: in a salt it's usually smaller, and in an alloy it also counts how the atoms share the space.", "Our own script averages the atoms' charges, and gives any maximum of the density on a bond between two like atoms of a non-metal or metalloid to those atoms.", "Electrons between the atoms, as in an electride, count as an atom's unless the density has a maximum there.", "The values leave out spin–orbit coupling."], "values": {"mean_charges_e": {"Zr": 1.73, "Ir": -1.91, "Sn": 0.19}, "mean_basin_volumes_Å3": {"Zr": 14.7, "Ir": 27.1, "Sn": 22.6}}, "structure": {"cell": {"a": 6.363}, "sites": [["Zr", "4a", 0, 0, 0], ["Ir", "4c", 0.25, 0.25, 0.25], ["Sn", "4b", 0.5, 0.5, 0.5]], "relaxed_in": "r²SCAN", "starting_structure": "a calculated one from the Open Quantum Materials Database"}, "ground_state": {"method": "r²SCAN", "program": "our DFT code", "energy_above_hull_meV_per_atom": 14, "magnetic_order": "none"}, "notes_on_the_results": {"notes": ["The remaining notes are on the crystal's structure and ground state.", "The crystal lies 14 meV per atom above another structure of this formula, one from the Materials Project in space group P-62c."]}, "run_times": {"this_property": ["Our DFT code, r²SCAN single point with Bader charges (3 atoms, 15×15×15 k-mesh): 18 s on 4 vCPUs (Intel Xeon)."]}}